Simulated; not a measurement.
{"formula": "NaAgIn2S4", "space_group": "I-4", "property": "relaxed structure and formation energy", "method": {"name": "r²SCAN+rVV10", "program": "dft"}, "notes": ["A learned potential took the relaxation's first steps, and DFT finished it. No distortion of lower symmetry was looked for, except any that an order of spins or orbitals brings, so the crystal may be unstable against one.", "The hull is built from a list of measured and predicted phases of these elements, in the same method. Most of those were relaxed by a learned potential and then loosely by DFT, which in a few left the potential's cell as it was.", "In our tests the cohesive energies of 22 transition metals missed by 0.4 eV per atom on average, and a compound carries its elements' errors in proportion.", "A label such as In1 counts that element's sites, in the structure's order.", "The formation energy is relative to bcc Na, fcc Ag, fcc In and orthorhombic S₈.", "Our list of phases has no other structure of this formula, so none was compared.", "r²SCAN+rVV10 puts Cu's and Ag's filled d levels too high, so such a compound's gap is typically 0.6 to 1.1 eV too narrow, and can close."], "values": {"formation_energy_eV_per_atom": -0.793, "energy_above_hull_meV_per_atom": 45, "cohesive_energy_eV_per_atom": 3.53, "band_gap_eV": 1.55, "gap_is_direct": true, "least_direct_gap_eV": 1.55, "density_g_per_cm3": 4.02, "volume_Å3_per_atom": 25.22, "magnetic_order": "none", "dimensions_of_bonding": 3, "is_polar": false, "nearest_neighbours_Å": {"In–S": 2.46, "Ag–S": 2.58, "Na–S": 2.68}, "neighbours": {"Na": "4 S at 2.68 Å [NaS₄ tetrahedron, angles 106 to 117°]", "Ag": "4 S at 2.58 Å [AgS₄ tetrahedron, angles 105 to 119°]", "In1": "4 S at 2.46 Å [InS₄ tetrahedron]", "In2": "4 S at 2.47 Å [InS₄ tetrahedron, angles 106 to 116°]", "S": "2 In at 2.46 and 2.47 Å, 1 Ag at 2.58 Å and 1 Na at 2.68 Å"}, "lowest_mixture_of_other_formulas": [{"formula": "AgInS2", "space_group": "I-42d", "share_of_atoms": 0.5, "formation_energy_eV_per_atom": -0.554, "structure_is_from": "the Materials Project"}, {"formula": "NaInS2", "space_group": "R-3m", "share_of_atoms": 0.5, "formation_energy_eV_per_atom": -1.121, "structure_is_from": "the Materials Project"}], "energy_above_that_mixture_meV_per_atom": 45}, "structure": {"cell": {"a": 6.087, "c": 10.891}, "sites": [["Na", "2a", 0, 0, 0], ["Ag", "2c", 0, 0.5, 0.25], ["In", "2b", 0, 0, 0.5], ["In", "2d", 0, 0.5, 0.75], ["S", "8g", 0.2277, 0.2416, 0.6294]], "relaxed_in": "r²SCAN+rVV10", "before_relaxation": {"source": "a calculated one from the Open Quantum Materials Database", "space_group": "I-4", "cell": {"a": 6.104, "c": 11.266}, "sites": [["Na", "2a", 0, 0, 0], ["Ag", "2c", 0, 0.5, 0.25], ["In", "2b", 0, 0, 0.5], ["In", "2d", 0, 0.5, 0.75], ["S", "8g", 0.2276, 0.2408, 0.6296]]}}, "notes_on_the_results": {"notes": ["Through its 4 S, Na shares corners with 4 Ag and 8 In. Through its 4 S, Ag shares corners with 4 Na and 8 In. Through its 4 S, each In shares corners with 4 Na, 4 Ag and 4 In (In–S–In 112°).", "No moments survive from a start with parallel spins.", "The band gap is direct, at Γ."], "on_the_method": {"known_error": "On compounds with a large volume per atom in our tests, it missed measured formation enthalpies by 0.06 eV per atom and volumes by 1.7% on average. Its competing phases and elements may have used any of our builds. Put on one zero, their energies agreed within 0.13 meV per atom in nine of ten, but about one magnetic run in fifty ended in another state."}}, "run_times": {"relaxation_and_ground_state": ["The learned potential PET-MAD, first guess at the structure, which DFT may not use (8 atoms): 9 s on 4 vCPUs (AMD EPYC).", "r²SCAN+rVV10 single point, 2 runs (8 atoms): 17 s (200 k-points) and 18 s (4×4×4 k-mesh, spin-polarised) on 4 vCPUs (Intel Xeon).", "r²SCAN+rVV10 relaxation (8 atoms, 4×4×4 k-mesh, 5 steps): 18 s on 4 vCPUs (Intel Xeon).", "r²SCAN+rVV10 single point with band energies, 2 runs (8 atoms, 4×4×4 k-mesh): 11 s (bands at 3 k-points) and 21 s (bands at 62 k-points) on 4 vCPUs (Intel Xeon).", "Together these used 6.3 vCPU-minutes."]}}